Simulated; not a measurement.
{"formula": "GaTiTaO6", "space_group": "P4_2nm", "property": "band gap under pressure", "method": {"name": "r²SCAN, from cells of slightly less and more volume with the shape and atoms relaxed, at 0 K", "program": "dft", "known_error": "In our tests of r²SCAN on nine mostly stiff crystals without moments, the gap's dE/d ln V was on average 1.0 eV from the measured one and its dE/dP 7 meV per GPa, though a soft crystal's error per GPa can be many times that."}, "notes": ["The slopes leave out spin–orbit coupling, which can change them.", "The remaining notes are on the crystal's structure and ground state.", "The gap in r²SCAN is typically 20 to 30% too narrow, by our tests."], "values": {"gap_slope_with_pressure_meV_per_GPa": 6.9, "gap_slope_with_log_volume_eV": -1.6, "least_direct_gap_slope_with_log_volume_eV": -1.6, "hydrostatic_bulk_modulus_GPa": 232}, "structure": {"cell": {"a": 4.624, "c": 8.992}, "sites": [["Ga", "2a", 0, 0, 0], ["Ti", "2a", 0, 0, 0.332], ["Ta", "2a", 0, 0, 0.666], ["O", "4c", 0.1953, 0.1953, 0.1673], ["O", "4c", 0.1955, 0.1955, 0.4982], ["O", "4c", 0.199, 0.199, 0.8321]], "relaxed_in": "r²SCAN", "starting_structure": "a calculated one from the Materials Project"}, "ground_state": {"method": "r²SCAN", "program": "dft", "energy_above_hull_meV_per_atom": 24, "band_gap_eV": 2.32, "band_gap_with_spin_orbit_eV": 2.32, "magnetic_order": "none"}, "notes_on_the_results": {"notes": ["With 2% less and more volume (steps of 0.02 in ln V), and the shape and atoms relaxed, the pressure changes by +4.87 and −4.41 GPa, which is a bulk modulus of 232 GPa. Each 1% of volume changes a by 0.40% and c by 0.20%.", "The r²SCAN gap changes by +34 meV when squeezed and by −30 meV when stretched, so dE/d ln V is −1.60 eV and dE/dP is 6.9 meV per GPa.", "The gap stays direct, so the least direct gap has nearly the same slope."]}, "run_times": {"this_property": ["r²SCAN relaxation in a fixed cell, 5 runs (18 atoms, 192 k-points): from 10 s (2 steps) to 18 s (6 steps) on 16 vCPUs (AMD EPYC), summing to 75 s.", "r²SCAN single point with band energies, 3 runs (18 atoms, 75 k-points, bands at 30 k-points): 17 s each on 4 vCPUs (AMD EPYC), summing to 51 s.", "Together these used 23 vCPU-minutes."]}}